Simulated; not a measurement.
{"material": "amorphous Si₅₇Ca₂₇Ge₁₆ oxide", "family": "silicate glasses and oxynitrides", "design": {"base": "Si", "second": "Ca", "second_percent": 27, "third": "Ge", "third_percent": 16, "fourth": null, "fourth_percent": 0, "nitrogen": 0}, "nominal_atomic_percent": {"Ca": 9.89, "Ge": 5.86, "O": 63.37, "Si": 20.88}, "method": "One cell of this glass, which learned potentials quenched from the melt and DFT then relaxed. One cell's values scatter about the glass's. Springs kept the hot anions from pairing. So fast a quench leaves more disorder than a real glass has, and the composition may really crystallise or unmix. VASP then calculated the cells in r²SCAN+rVV10 at one k-point, without spin. A cell counts as relaxed if no force is over 0.15 eV/Å. A learned potential proposes how the ions follow a strain or a field, and directions in which it slides are pinned. That can leave one cell's modulus a fifth too high. The moduli are Voigt's averages, an upper bound. Neighbours are counted within 1.32 times the cation's usual distance to its three nearest anions, and their means are over the cations. The mean bond length averages each kind of bond's median. The formation energy is from the elements' crystals and molecules, whose runs had their own cutoff and k-meshes, with no correction. The electrons' responses are plain r²SCAN's. The spectrum is of independent electrons on a finer mesh, with the empty bands raised by HSE06's shift. Tauc's line is fitted where α is 30,000 to 200,000 per cm, and no gap is given where it ends well below the cells' lowest transitions. The index is at 633 nm, from ε∞ in a finite field, with that spectrum's dispersion.", "check_against_measurements": {"summary": "Against measurements on dense films and bulk glasses of oxides and oxynitrides, this method's mean error, and its root-mean-square error in a change, were: density 1% low and 5% (45 cases); Young's modulus 18% low and 21% (29 cases); index 1% high and 3% (34 cases); dielectric constant κ 3% low and 37% (76 cases); Tauc gap 13% low and 23% (31 cases, and 1 with no value). Over amorphous materials of all sorts, they were 1% high and 2% for 50 bond lengths, and 1% high and 13% for 53 coordination numbers. No formation energy or thermal conductivity was compared.", "properties": {"density": {"bar": "met", "least_change_taken_as_resolved": "12%"}, "Young's modulus": {"bar": "missed, with an error in a change of 21% (23% among films), against a bar of 11% and 64% for predicting no change", "least_change_taken_as_resolved": "26%"}, "refractive index": {"bar": "missed, with an error in a change of 4.1% among films, against a bar of 3.5% and 19% for predicting no change", "least_change_taken_as_resolved": "7%"}, "dielectric constant κ": {"bar": "missed, with an error in a change of 37% (45% among films), against a bar of 15% and 90% for predicting no change", "least_change_taken_as_resolved": "45%"}, "Tauc gap": {"bar": "missed, with an error in a change of 23%, against a bar of 9% and 39% for predicting no change", "least_change_taken_as_resolved": "26%"}, "mean bond length": {"bar": "missed, with an error in a change of 2.7% among films, against a bar of 2% and 22% for predicting no change", "least_change_taken_as_resolved": "4%"}, "mean coordination number": {"bar": "missed, with an error in a change of 13% (15% among films), against a bar of 10% and 69% for predicting no change", "least_change_taken_as_resolved": "17%"}}}, "atoms_in_the_cell": {"Ca": 10, "Ge": 6, "O": 64, "Si": 21}, "density_g_per_cm3": 2.825, "youngs_modulus_gpa": 66.911, "mean_coordination": 4.784, "mean_bond_length_angstrom": 1.941, "formation_energy_ev_per_atom": -2.853, "static_dielectric_constant": 6.966, "refractive_index": 1.585, "tauc_gap_ev": 5.796, "bulk_modulus_gpa": 46.704, "shear_modulus_gpa": 26.526, "electronic_dielectric_constant": 2.473, "hse06_gap_between_levels_at_gamma_ev": 5.07, "failures": [], "structure_from_the_learned_potential": {"cubic_cell_side_angstrom": 11.336, "positions_angstrom": {"Ca": [[6.832, 11.262, 0.984], [1.125, 9.246, 1.309], [7.216, 5.516, 2.022], [10.989, 0.979, 1.773], [8.841, 3.72, 10.681], [7.84, 0.045, 4.018], [3.719, 3.13, 9.378], [2.648, 0.092, 3.358], [4.204, 5.342, 0.716], [0.351, 2.941, 8.487]], "Ge": [[3.938, 11.043, 6.871], [0.654, 5.724, 10.283], [4.168, 10.556, 10.069], [1.626, 0.633, 10.912], [10.792, 2.374, 4.735], [7.811, 10.627, 8.319]], "O": [[5.312, 4.023, 2.1], [10.117, 2.716, 3.038], [2.059, 6.333, 6.32], [5.143, 9.626, 11.286], [2.492, 10.362, 10.4], [5.591, 7.96, 6.133], [9.911, 1.806, 9.465], [11.262, 11.25, 10.8], [7.389, 9.059, 7.82], [2.781, 4.408, 4.669], [9.998, 0.629, 4.558], [0.17, 6.863, 0.246], [8.602, 0.984, 1.898], [4.996, 1.042, 6.44], [0.311, 4.065, 4.512], [5.955, 2.201, 8.524], [7.991, 6.96, 6.372], [6.359, 6.766, 8.44], [1.89, 0.208, 1.253], [0.202, 0.075, 8.211], [2.188, 4.209, 8.068], [1.138, 1.9, 3.933], [1.714, 4.069, 2.278], [1.987, 4.78, 11.104], [2.504, 9.185, 3.062], [8.274, 3.666, 1.477], [10.789, 4.632, 9.764], [3.556, 6.805, 3.976], [2.39, 0.463, 6.815], [3.953, 9.964, 5.51], [7.674, 4.963, 4.629], [10.471, 5.583, 2.453], [4.703, 0.896, 10.373], [9.994, 8.104, 1.922], [5.063, 4.892, 9.991], [6.089, 7.049, 0.854], [7.084, 2.115, 10.933], [5.1, 8.751, 3.537], [8.129, 7.3, 3.646], [9.602, 9.392, 4.296], [6.815, 11.163, 9.659], [3.916, 6.197, 7.991], [8.901, 6.04, 0.421], [1.078, 6.431, 3.939], [3.732, 7.74, 1.398], [4.4, 7.403, 10.23], [0.751, 2.413, 0.399], [9.386, 3.135, 5.65], [0.229, 10.516, 3.0], [6.581, 10.208, 5.218], [2.05, 1.683, 9.607], [3.415, 2.394, 3.268], [7.612, 2.458, 3.806], [3.457, 2.956, 0.692], [5.276, 1.197, 1.98], [9.343, 10.481, 9.094], [1.453, 6.573, 8.971], [7.841, 9.699, 2.365], [6.793, 2.963, 6.191], [0.213, 1.841, 6.362], [10.037, 6.083, 5.014], [0.421, 10.493, 5.691], [7.598, 0.604, 7.151], [4.453, 10.242, 8.345]], "Si": [[6.226, 1.35, 9.899], [2.401, 5.988, 4.779], [8.465, 6.372, 4.965], [2.362, 5.782, 7.822], [11.102, 5.498, 3.935], [8.603, 2.494, 2.456], [8.855, 8.663, 2.99], [1.871, 3.467, 0.783], [2.046, 3.295, 3.707], [0.773, 0.357, 6.742], [6.356, 1.668, 7.03], [4.538, 2.607, 2.053], [10.443, 0.309, 9.409], [5.392, 9.21, 5.084], [4.978, 8.014, 0.296], [7.908, 3.404, 5.102], [4.992, 6.27, 9.178], [6.795, 7.699, 7.187], [3.678, 8.133, 3.033], [10.782, 10.536, 4.38], [10.144, 6.597, 1.197]]}}, "structure_relaxed_by_dft": {"cubic_cell_side_angstrom": 11.294, "positions_angstrom": {"Ca": [[6.824, 11.209, 0.949], [1.115, 9.209, 1.286], [7.2, 5.501, 2.013], [10.956, 0.985, 1.786], [8.816, 3.697, 10.633], [7.787, 0.055, 3.986], [3.686, 3.123, 9.316], [2.651, 0.088, 3.364], [4.193, 5.309, 0.731], [0.321, 2.935, 8.444]], "Ge": [[3.928, 10.997, 6.834], [0.671, 5.71, 10.245], [4.142, 10.513, 10.026], [1.622, 0.635, 10.879], [10.747, 2.361, 4.731], [7.774, 10.593, 8.291]], "O": [[5.312, 4.001, 2.108], [10.076, 2.719, 3.037], [2.038, 6.343, 6.288], [5.119, 9.598, 11.251], [2.464, 10.307, 10.359], [5.562, 7.911, 6.091], [9.865, 1.786, 9.433], [11.213, 11.197, 10.789], [7.332, 9.03, 7.797], [2.784, 4.391, 4.675], [9.949, 0.623, 4.539], [0.195, 6.846, 0.261], [8.58, 0.981, 1.876], [4.978, 1.044, 6.401], [0.317, 4.05, 4.51], [5.907, 2.208, 8.495], [7.973, 6.944, 6.347], [6.341, 6.724, 8.403], [1.909, 0.218, 1.263], [0.203, 0.039, 8.199], [2.143, 4.206, 8.03], [1.14, 1.883, 3.932], [1.725, 4.056, 2.282], [2.005, 4.757, 11.063], [2.489, 9.15, 3.049], [8.245, 3.666, 1.463], [10.762, 4.61, 9.743], [3.567, 6.776, 3.954], [2.386, 0.47, 6.793], [3.935, 9.922, 5.466], [7.648, 4.953, 4.594], [10.429, 5.55, 2.431], [4.655, 0.905, 10.337], [9.964, 8.077, 1.917], [5.035, 4.868, 9.965], [6.057, 7.019, 0.852], [7.046, 2.122, 10.91], [5.094, 8.725, 3.498], [8.086, 7.275, 3.618], [9.557, 9.343, 4.289], [6.77, 11.136, 9.627], [3.905, 6.155, 7.942], [8.867, 6.034, 0.4], [1.095, 6.404, 3.891], [3.699, 7.709, 1.377], [4.379, 7.387, 10.171], [0.744, 2.407, 0.402], [9.345, 3.132, 5.642], [0.221, 10.466, 2.98], [6.568, 10.163, 5.215], [2.026, 1.682, 9.559], [3.422, 2.376, 3.274], [7.574, 2.446, 3.789], [3.46, 2.923, 0.704], [5.29, 1.165, 1.999], [9.295, 10.421, 9.086], [1.458, 6.582, 8.94], [7.803, 9.671, 2.349], [6.754, 2.986, 6.177], [0.2, 1.821, 6.355], [10.013, 6.081, 4.981], [0.42, 10.439, 5.674], [7.578, 0.628, 7.131], [4.451, 10.193, 8.307]], "Si": [[6.181, 1.365, 9.873], [2.407, 5.973, 4.759], [8.437, 6.357, 4.939], [2.342, 5.778, 7.784], [11.073, 5.476, 3.909], [8.567, 2.489, 2.439], [8.817, 8.635, 2.975], [1.879, 3.447, 0.788], [2.055, 3.275, 3.712], [0.771, 0.339, 6.732], [6.327, 1.682, 7.005], [4.547, 2.577, 2.059], [10.402, 0.286, 9.393], [5.376, 9.169, 5.051], [4.95, 7.985, 0.285], [7.87, 3.398, 5.082], [4.972, 6.238, 9.137], [6.764, 7.667, 7.155], [3.667, 8.103, 3.01], [10.737, 10.486, 4.365], [10.112, 6.579, 1.183]]}}, "run_times": ["melt and quench on the learned potential PET-MAD-S 1.6 (with VASP's single points, to correct its pressure), 6 runs (101 atoms): 4,548 to 9,800 s each on 4 vCPUs (AMD EPYC, Intel Xeon).", "r²SCAN+rVV10 relaxation in VASP, 6 runs (101 atoms): 623 to 1,255 s each on 16 vCPUs (AMD EPYC, Intel Xeon).", "r²SCAN response to a field in VASP, 4 runs (101 atoms): 2,033 to 2,480 s each on 16 vCPUs (AMD EPYC).", "r²SCAN response to a field in VASP (again, by damped steps, as the Born charges had missed their sum rule), 3 runs (101 atoms): 1,984 to 3,430 s each on 16 vCPUs (AMD EPYC).", "r²SCAN+rVV10 force constants in VASP, 4 runs (101 atoms): 878 to 1,350 s each on 16 vCPUs (AMD EPYC, Intel Xeon).", "r²SCAN+rVV10 elastic constants in VASP, 6 runs (101 atoms): 1,693 to 2,226 s each on 16 vCPUs (AMD EPYC, Intel Xeon).", "HSE06 levels in VASP, 4 runs (101 atoms): 174 to 277 s each on 16 vCPUs (AMD EPYC, Intel Xeon).", "r²SCAN optical spectrum in VASP, 4 runs (101 atoms): 584 to 1,038 s each on 16 vCPUs (AMD EPYC, Intel Xeon)."]}